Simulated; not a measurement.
{"formula": "Ba4Ru3O10", "space_group": "Cmce", "property": "the elastic constants, and the bulk, shear and Young's moduli", "method": {"name": "small strains, starting from the crystal as relaxed in optB86b-vdW", "program": "VASP 6.6.1", "run_in": "optB86b-vdW", "as_run": ["VASP strained the relaxed crystal, in optB86b-vdW."], "in_general": "The cell is strained slightly along each independent direction, its atoms are relaxed, and the elastic constants are read from the stresses, in the ground state's own method and magnetic order. The moduli are Hill's means for a dense polycrystal at 0 K. They say how a perfect crystal gives at first, and nothing of when it yields or breaks. Our DFT code, VASP or ABINIT gives the forces and stresses, and our own scripts fit the constants to them. Outside our DFT code they also relax the atoms, and they correct VASP's stress for its cutoff.", "caveats": ["The ground state's runs didn't search the filling of the open d or f shell, so a state of lower energy, perhaps with a gap, may have been missed."]}, "notes": ["VASP strained the relaxed crystal, in optB86b-vdW."], "caution": "Some of these results are doubtful; see the notes after them.", "structure": {"cell": {"a": 5.749, "b": 13.257, "c": 13.043}, "sites": [["Ba", "8f", 0, 0.0354, 0.3618], ["Ba", "8f", 0, 0.2383, 0.1111], ["Ru", "4a", 0, 0, 0], ["Ru", "8f", 0, 0.1246, 0.8502], ["O", "8e", 0.25, 0.3763, 0.25], ["O", "8f", 0, 0.0348, 0.1534], ["O", "8f", 0, 0.2295, 0.3538], ["O", "16g", 0.2305, 0.1112, 0.9655]], "relaxed_in": "optB86b-vdW", "starting_structure": "a calculated one from the Materials Project"}, "values": {"bulk_modulus_in_GPa": 109, "shear_modulus_in_GPa": 47, "Young's_modulus_in_GPa": 122}, "notes_on_the_results": {"notes": ["Elastic constants in GPa (atoms relaxed under strains of about 2%, x along a and y in the plane of a and b): C₁₁ = 180, C₁₂ = 76.6, C₁₃ = 71.3, C₂₂ = 186, C₂₃ = 80.3, C₃₃ = 165, C₄₄ = 49.1, C₅₅ = 40.7, C₆₆ = 43.3.", "A polycrystal, by Hill's mean: bulk modulus 109 GPa, shear modulus 46.5 GPa, Young's modulus 122 GPa, Poisson's ratio 0.31.", "A strain moves atoms by up to 0.08 Å, so a constant may depend on the strain's size."]}, "run_times": {"this_calculation": ["The learned potential PET-OMat, finite-difference Hessian to precondition DFT's relaxation, 7 runs (34 atoms): 16 to 18 s each on 4 vCPUs (AMD EPYC), summing to 2.0 min.", "VASP, optB86b-vdW relaxation in a fixed cell for the elastic constants, 7 runs (34 atoms, 500 k-points, spin-polarised): from 95 min (2 steps) to 10 h (5 steps) on 32 vCPUs, summing to 46 h.", "VASP, optB86b-vdW single point for the elastic constants (34 atoms, 500 k-points, spin-polarised): 1.7 h on 32 vCPUs (Intel Xeon).", "Together these used 1524 vCPU-hours."]}}